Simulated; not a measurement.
{"formula": "LiCrGe2O6", "space_group": "P2_1/c", "property": "the elastic constants, and the bulk, shear and Young's moduli", "method": {"name": "small strains, starting from the crystal as relaxed in AM05", "program": "VASP 6.6.1", "run_in": "AM05", "as_run": ["VASP strained the relaxed crystal, in AM05."], "in_general": "The cell is strained slightly along each independent direction, its atoms are relaxed, and the elastic constants are read from the stresses, in the ground state's own method and magnetic order. The moduli are Hill's means for a dense polycrystal at 0 K. They say how a perfect crystal gives at first, and nothing of when it yields or breaks. Our DFT code, VASP or ABINIT gives the forces and stresses, and our own scripts fit the constants to them. Outside our DFT code they also relax the atoms, and they correct VASP's stress for its cutoff."}, "notes": ["VASP strained the relaxed crystal, in AM05."], "values": {"bulk_modulus_in_GPa": 101, "shear_modulus_in_GPa": 56, "Young's_modulus_in_GPa": 143}, "structure": {"cell": {"a": 9.59, "b": 8.705, "c": 5.34, "beta": 102.98}, "sites": [["Li", "4e", 0.244, 0.0115, 0.4619], ["Cr", "4e", 0.2485, 0.6605, 0.4599], ["Ge", "4e", 0.0532, 0.1575, 0.8276], ["Ge", "4e", 0.4546, 0.1548, 0.221], ["O", "4e", 0.1127, 0.1872, 0.1624], ["O", "4e", 0.1328, 0.5072, 0.2459], ["O", "4e", 0.1371, 0.6669, 0.7403], ["O", "4e", 0.3561, 0.6656, 0.1833], ["O", "4e", 0.3835, 0.2065, 0.4881], ["O", "4e", 0.3864, 0.5283, 0.6652]], "relaxed_in": "AM05", "starting_structure": "a measured one from the Crystallography Open Database"}, "notes_on_the_results": {"notes": ["Elastic constants in GPa (atoms relaxed under strains of about 1%, x along a and y in the plane of a and b): C₁₁ = 186, C₁₂ = 82.7, C₁₃ = 67.1, C₂₂ = 166, C₂₃ = 53.9, C₃₃ = 155, C₄₄ = 56.9, C₅₅ = 65.6, C₆₆ = 62.6, C₁₅ = 6.6, C₂₅ = 3.4, C₃₅ = −7.5, C₄₆ = 6.0.", "A polycrystal, by Hill's mean: bulk modulus 101 GPa, shear modulus 56.4 GPa, Young's modulus 143 GPa, Poisson's ratio 0.26."]}, "run_times": {"this_calculation": ["The learned potential PET-OMat, finite-difference Hessian to precondition DFT's relaxation, 9 runs (40 atoms): 11 to 16 s each on 4 vCPUs (Intel Xeon), summing to 2.1 min.", "VASP, AM05 relaxation in a fixed cell for the elastic constants, 9 runs (40 atoms, 54 k-points, spin-polarised): from 13 min (2 steps) to 59 min (7 steps) on 32 vCPUs, summing to 5.7 h.", "Together these used 183 vCPU-hours."]}}